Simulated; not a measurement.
{"formula": "Cs2NaCrO4", "space_group": "P2_1", "property": "orbital make-up of the electronic states", "method": {"name": "r²SCAN+U (U = 1 eV on Cr), with Löwdin's projections of the states", "program": "our DFT code", "known_error": "In our tests on eleven compounds of Cr to Ni, VASP's U, which acts on other orbitals than our DFT code's, gave the d states 1 to 9 points more of the valence edge, in one made the lowest empty state another band's, and moved the d states' centre up by up to 0.4 eV and the anion's p down by up to 0.6 in the five where those were compared, while another choice of orbitals often changes a share by 10 to 60% of itself."}, "notes": ["Our DFT code projects the states on free atoms' orbitals, made orthogonal by Löwdin's method, and our own script averages over energy, so counts and shares are approximate.", "A shell's centre is the mean energy of the middle 80% of its filled states, over all its element's atoms, and its marks are the means around their 10% and 90% points. Its count includes its share of the bonds, so a formally empty shell has one too.", "What a shell has below the lowest energy that is counted, as in the 2s bands of N, O and F, is left out, so its count can be short.", "Energies are from the valence-band top, and states are counted down to −12 eV, or −17 for Cs 5p. A shell may have gaps between its marks, so its centre is a mean and needn't be a level. Weight in a distant band can pull a mark far out, and the centre too.", "The U lowers the filled states of the shell that it acts on and raises the empty ones, so these figures depend on its size.", "The shares of the highest filled and the lowest empty state are means over any states that are degenerate with them. Those within 0.3 eV can differ, since a flatter band nearby can outweigh that state.", "The rest of the states lies in shells that aren't named, such as most elements' outer s, or in no orbital, as between the atoms. Most metals' empty p shells aren't projected on, so their neighbours' counts and shares take in part of that weight.", "The empty d shell of Cs isn't projected on, so the other atoms' shares take in part of that weight.", "These states are calculated without spin–orbit coupling, which would split Cs 5p.", "The remaining notes are on the crystal's structure and ground state.", "r²SCAN+U can choose the wrong magnetic order, or give one to a crystal that really has none.", "With a U, an order of the d orbitals can distort a crystal far more than it really does."], "caution": "The crystal's structure or ground state is in some doubt; see the notes after the results.", "structure": {"cell": {"a": 6.042, "b": 6.143, "c": 8.282, "beta": 92.99}, "sites": [["Cs", "2a", 0.1505, 0, 0.1817], ["Cs", "2a", 0.3012, 0.5034, 0.5119], ["Na", "2a", 0.3728, 0.5015, 0.0267], ["Cr", "2a", 0.2054, 0.003, 0.7586], ["O", "2a", 0.0578, 0.4974, 0.1759], ["O", "2a", 0.1985, 0.012, 0.5539], ["O", "2a", 0.3418, 0.7797, 0.8361], ["O", "2a", 0.3481, 0.227, 0.8296]], "relaxed_in": "r²SCAN+U (U = 1 eV on Cr)", "starting_structure": "a guess, made by putting other elements into another crystal's structure, and relaxing or resizing it with learned potentials"}, "values": {"filled_shells": {"Cs 5p": {"electrons_per_atom": 5.9, "centre_eV": -9.13, "lower_mark_eV": -9.6, "upper_mark_eV": -8.3}, "Cr 3d": {"electrons_per_atom": 4.0, "centre_eV": -4.94, "lower_mark_eV": -5.6, "upper_mark_eV": -1.7}, "O 2p": {"electrons_per_atom": 5.0, "centre_eV": -3.86, "lower_mark_eV": -5.3, "upper_mark_eV": -2.6}}, "shares_within_0.3_eV_of_the_valence_band_top_percent": {"O 2p": 47, "Cr 3d": 45, "the rest": 8}, "shares_within_0.3_eV_of_the_conduction_band_bottom_percent": {"Cr 3d": 54, "O 2p": 38, "the rest": 8}, "shares_of_the_highest_filled_state_percent": {"O 2p": 49, "Cr 3d": 45, "the rest": 6}, "shares_of_the_lowest_empty_state_percent": {"Cr 3d": 54, "O 2p": 36, "the rest": 10}, "other_spins_edge_below_the_valence_band_top_eV": 2.4, "other_spins_edge_above_the_conduction_band_bottom_eV": 0.82, "top_and_bottom_have_opposite_spins": false}, "ground_state": {"method": "r²SCAN+U", "program": "our DFT code", "energy_above_hull_meV_per_atom": 0, "magnetic_order": "ferromagnetic", "kind_of_order_is_decided_in_this_method": false}, "notes_on_the_results": {"notes": ["The highest energy at which Cs 5p holds most of the states is −8.55 eV, and the next band begins 2.85 eV above that.", "The remaining notes are on the crystal's structure and ground state.", "The crystal's relaxation began in space group P2_1/m with 16 atoms in the primitive cell, and didn't keep that symmetry.", "The magnetic order is undecided, since the lowest states are too close to rank with confidence.", "The electrons with a U may settle in several states, and this is the lowest that a search found in this cell.", "In our tests on oxides of tetravalent or pentavalent Cr, so narrow a gap in r²SCAN with a U was typically a quarter of HSE06's. So it may be several times too narrow, though the only one that we could set against measurement was too wide."]}, "run_times": {"this_property": ["Our DFT code, r²SCAN+U single point with density of states (16 atoms, 100 k-points, 567-point k-mesh for the density of states, spin-polarised): 3.6 min on 16 vCPUs (Intel Xeon)."]}}